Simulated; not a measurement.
{"formula": "LaNbSn", "space_group": "P4/nmm", "property": "Bader charges", "method": {"name": "r²SCAN, with Bader's analysis of the density", "program": "our DFT code", "known_error": "In our tests on over 100 crystals, our DFT code's and VASP's mean charges of an element differed by 0.01 e in the median, and by about 0.3 e at most, in perchlorates, where our DFT code's match a calculation with all the electrons."}, "notes": ["A Bader charge is not an oxidation state: in a salt it's usually smaller, and in an alloy it also counts how the atoms share the space.", "Our own script averages the atoms' charges, and gives any maximum of the density on a bond between two like atoms of a non-metal or metalloid to those atoms.", "Electrons between the atoms, as in an electride, count as an atom's unless the density has a maximum there.", "The values leave out spin–orbit coupling.", "The remaining notes are on the crystal's structure and ground state.", "r²SCAN can give a metal moments that are too large, or that the real one lacks, and can choose the wrong order."], "values": {"mean_charges_e": {"La": 1.18, "Nb": 0.36, "Sn": -1.54}, "mean_basin_volumes_Å3": {"La": 26.9, "Nb": 20.8, "Sn": 32.6}}, "structure": {"origin_choice": 2, "cell": {"a": 4.28, "c": 8.769}, "sites": [["La", "2c", 0.25, 0.25, 0.3538], ["Nb", "2a", 0.75, 0.25, 0], ["Sn", "2c", 0.25, 0.25, 0.7729]], "relaxed_in": "r²SCAN", "starting_structure": "a calculated one from the Alexandria database"}, "ground_state": {"method": "r²SCAN", "program": "our DFT code", "energy_above_hull_meV_per_atom": 145, "magnetic_order": "ferromagnetic"}, "run_times": {"this_property": ["Our DFT code, r²SCAN single point with Bader charges (6 atoms, 512 k-points, spin-polarised): 58 s on 4 vCPUs (Intel Xeon)."]}}